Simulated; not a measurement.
{"fragment": "SiN", "formula": "SiN", "face": "PtSi(011)", "about": "Part of a survey of atoms and small clusters of C, B, Si and P, some with N or O, which a precursor or co-reactant might leave in the thermal atomic layer deposition of PtSi on itself. The slab was cut from the crystal at rev-vdW-DF2's lattice (a = 5.657, b = 3.626, c = 5.967 Å), and is 8.2 Å thick, with its lowest 50% of atoms held and Si outermost. In rev-vdW-DF2 it had the lowest surface energy of 37 endings of 9 low-index faces that aren't polar, each in its smallest cell, at chemical potentials midway between those of the film's equilibria with its two neighbouring solids. In rev-vdW-DF2's tests of this slab with Cl, CO and an adatom, a finer k-mesh than the energies' moved an energy of adsorption by up to 0.02 eV (1.4%), and more held layers by 0.11 eV (9.7%), where the percentages are of those energies' mean size.", "method": "Plane-wave PAW DFT. rev-vdW-DF2 made the structures and vibrations, from starts that learned potentials proposed, and r²SCAN+rVV10, optB88-vdW and RPBE are single points on those structures. optB88-vdW is close kin to rev-vdW-DF2, so their agreement shows little, and RPBE has no dispersion, so it binds large fragments too weakly. A star marks what is adsorbed. Each fragment is alone in its cell on a clean face, where a film that grows is crowded and rough. Energies are electronic, with no zero-point energy unless they say so. The slab is Pt48Si48, with its lowest 48 atoms held, in a cell of 1.58 nm² by 25 Å, with a dipole correction. Its k-mesh is 2×2 shifted for structures and 2×2 shifted for energies, which are extrapolated from a Gaussian smearing of 0.2 eV. Each energy had a search for lower electronic states. rev-vdW-DF2's also tested for a magnet, and the other methods have spin only where it found one. Free molecules and solids were relaxed in rev-vdW-DF2 too, in cells and meshes of their own, and each method has one cutoff for them and the slab. Atoms count as bonded within 1.22 times the sum of their covalent radii plus 0.1 Å, and hollows of different stacking aren't told apart. Wavenumbers are with the slab held still, so by the reduced mass the stretch of a bond to one of its atoms is too low, by up to about half where that atom is much the lighter.", "search": "The learned potential PET-MAD relaxed 40 starts, which were made by docking it at random sites. It then tried 16 changes to the lowest. Another learned potential relaxed 48 more starts. DFT relaxed 5 of the proposed structures.", "known_errors": ["Against 9 binding energies of H, O and small molecules on Ru, Rh and Ir, derived from measurements, the mean absolute error was 0.33 eV (29% of the mean size) in rev-vdW-DF2, 0.49 (43%) in r²SCAN+rVV10, 0.33 (29%) in optB88-vdW and 0.29 (25%) in RPBE. In rev-vdW-DF2, all of them were too strong. RPBE's error is mostly that of NH₃ and two alkanes, which it binds too weakly or not at all. In rev-vdW-DF2, 7 differences between them of over 0.2 eV (0.61 on average) were 25% off, and 100% had the right sign. So rev-vdW-DF2 missed our pass mark (0.2 eV and 25%, with differences under 50% off and 85% right in sign). Trends between faces are barely tested. No measured case had a halogen, a precursor or a large ligand, or was on Mo or a compound.", "No measured case had B, Si, P, a bare cluster or a C–C scission, and the error in an energy of formation grows with each atom.", "A random 75 early fragments were searched again, about three times as hard and from another seed. In rev-vdW-DF2 that found a state over 0.1 eV lower (3% of a mean formation energy) in 6 of them, by at most 0.8 eV. The larger ones among them had had about 50 to 65 starts on PET-MAD, where later ones have 112."], "formation_energy_eV": {"reaction": "NH3(g) + SiH4(g) → SiN* + 3.5 H2(g)", "rev-vdW-DF2": 0.49, "r²SCAN+rVV10": 0.64, "optB88-vdW": 0.48, "RPBE": 1.08, "range": "0.60 eV, 89% of their mean size (0.16 eV without RPBE)", "signs": "agree"}, "in_rev-vdW-DF2": {"bonded": "N to 1 Si; Si to 2 Pt and 1 Si", "bonds_to_the_slab_Å": {"N1–Si(s)": [1.7], "Si2–Pt(s)": [2.43, 2.48], "Si2–Si(s)": [2.6]}, "own_bonds_Å": {"N1–Si2": 1.67}, "bader_charge_e": -0.51, "bader_charges_e": {"N1": -2.0, "Si2": 1.49}, "work_function_eV": {"clean": 5.07, "with_it": 5.15}, "d_band_centre_of_the_bonded_atoms_when_clean_eV": -3.4, "largest_move_of_a_slab_atom_Å": 0.26, "poses_and_their_eV_above_it_on_the_structures_mesh": [["N to 1 Si; Si to 2 Pt and 1 Si", 0.0], ["N to 1 Si", 0.09], ["N to 1 Si; Si to 1 Pt and 1 Si", 0.11]], "structure_Å": "N1 0.00 0.00 1.43; Si2 -0.39 1.54 0.90; Si(s) 0.77 -0.63 0.05; Pt(s) 0.96 1.77 -1.16; Pt(s) -1.82 2.66 -0.71"}, "run_times": ["a search for a fragment's poses with the learned potential PET-MAD (98 atoms): 312 s on 16 vCPUs (Intel Xeon).", "relaxations with a learned potential, and not DFT (98 atoms): 10 s on one shared H100.", "rev-vdW-DF2 relaxation of a slab, 6 runs (96 to 98 atoms): 43 to 296 s each on 16 vCPUs (AMD EPYC, Intel Xeon).", "rev-vdW-DF2 single point on a slab, with a search for lower electronic states, 4 runs (96 to 98 atoms): 25 to 823 s each on 16 vCPUs (AMD EPYC, Intel Xeon).", "r²SCAN+rVV10 single point on a slab, with a search for lower electronic states, 2 runs (96 to 98 atoms): 137 to 249 s each on 16 vCPUs (AMD EPYC, Intel Xeon).", "optB88-vdW single point on a slab, with a search for lower electronic states, 2 runs (96 to 98 atoms): 37 to 42 s each on 16 vCPUs (AMD EPYC).", "RPBE single point on a slab, with a search for lower electronic states, 2 runs (96 to 98 atoms): 25 to 91 s each on 16 vCPUs (AMD EPYC, Intel Xeon).", "rev-vdW-DF2 force constants of an adsorbate by finite differences in the DFT code (98 atoms): 372 s on 16 vCPUs (Intel Xeon)."]}